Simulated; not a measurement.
{"formula": "Cs2UIBr5", "space_group": "I4mm", "property": "orbital make-up of the electronic states", "method": {"name": "r²SCAN+U (U = 1 eV on uranium), with Löwdin's projections of the states", "program": "dft", "known_error": "We haven't tested it with a U on an f shell, and without a U another choice of orbitals often changes a share by 10 to 60% of itself, and typically moves a centre by 0.1 eV, or by 0.3 for an early metal's d and 0.7 for a metal's p."}, "notes": ["The DFT code projects the states on free atoms' orbitals, made orthogonal by Löwdin's method, and our own script averages over energy, so counts and shares are approximate.", "A shell's centre is the mean energy of the middle 80% of its filled states, over all its element's atoms, and its marks are the means around their 10% and 90% points. Its count includes its share of the bonds, so a formally empty shell has one too.", "Energies are from the valence-band top, and states are counted down to −12 eV, or −17 for Cs 5p, U 6d, I 5p and Br 4p. A shell may have gaps between its marks, so its centre is a mean and needn't be a level. Weight in a distant band can pull a mark far out, and the centre too.", "The U lowers the filled states of the shell that it acts on and raises the empty ones, so these figures depend on its size.", "In reality the 5f states of U are much changed by spin–orbit coupling and by correlation, which are left out, so their figures are only a rough guide.", "The shares of the highest filled and the lowest empty state are means over any states that are degenerate with them. Those within 0.3 eV can differ, since a flatter band nearby can outweigh that state.", "The rest of the states lies in shells that aren't named, such as most elements' outer s, or in no orbital, as between the atoms. Most metals' empty p shells aren't projected on, so their neighbours' counts and shares take in part of that weight.", "The empty d shell of Cs isn't projected on, so the other atoms' shares take in part of that weight.", "The d shell of U is wide enough to take in part of the neighbours' states, so its weight in the filled states can be too high.", "These states are calculated without spin–orbit coupling, which would split Br 4p, Cs 5p and I 5p.", "The remaining notes are on the crystal's structure and ground state.", "The ground state's moments on uranium are the spins alone, without the orbital moments that spin–orbit coupling brings. The real moments on uranium, and their order, may be quite different, or they may vanish.", "In our tests on UO₂, CeO₂ and CeF₃, the gap in r²SCAN+U was about 1 to 3 eV too narrow (against the measured gaps in Chen and Kaltsoyannis, J. Phys. Chem. C 126, 11426, 2022; Lukens et al., Chemical Science, 2023; and Itoh et al., Journal of Luminescence, 2009).", "With spin–orbit coupling a gap in r²SCAN+U is usually too narrow, so it needn't be nearer the real one than the gap without.", "r²SCAN+U can choose the wrong magnetic order, or give one to a crystal that really has none."], "caution": "The crystal's structure or ground state is in some doubt; see the notes after the results.", "values": {"filled_shells": {"Cs 5p": {"electrons_per_atom": 6.0, "centre_eV": -7.52, "lower_mark_eV": -7.6, "upper_mark_eV": -7.5}, "U 6d": {"electrons_per_atom": 2.3, "centre_eV": null, "lower_mark_eV": null, "upper_mark_eV": -2.0}, "U 5f": {"electrons_per_atom": 2.8, "centre_eV": -0.74, "lower_mark_eV": -1.9, "upper_mark_eV": -0.1}, "I 5p": {"electrons_per_atom": 5.4, "centre_eV": -1.2, "lower_mark_eV": -2.5, "upper_mark_eV": -0.6}, "Br 4p": {"electrons_per_atom": 5.4, "centre_eV": -1.98, "lower_mark_eV": -2.9, "upper_mark_eV": -1.1}}, "shares_within_0.3_eV_of_the_valence_band_top_percent": {"U 5f": 74, "Br 4p": 16, "I 5p": 9, "the rest": 1}, "shares_within_0.3_eV_of_the_conduction_band_bottom_percent": {"U 5f": 84, "Br 4p": 12, "I 5p": 2, "the rest": 2}, "shares_of_the_highest_filled_state_percent": {"U 5f": 66, "Br 4p": 21, "I 5p": 12, "the rest": 1}, "shares_of_the_lowest_empty_state_percent": {"U 5f": 88, "Br 4p": 8, "I 5p": 2, "the rest": 2}, "other_spins_edge_below_the_valence_band_top_eV": 0.5, "other_spins_edge_above_the_conduction_band_bottom_eV": 1.01, "top_and_bottom_have_opposite_spins": false}, "structure": {"cell": {"a": 8.027, "c": 11.514}, "sites": [["Cs", "4b", 0, 0.5, 0], ["U", "2a", 0, 0, 0.2485], ["I", "2a", 0, 0, 0.5126], ["Br", "2a", 0, 0, 0.0059], ["Br", "8c", 0.2448, 0.2448, 0.2527]], "relaxed_in": "r²SCAN+U (U = 1 eV on uranium)", "starting_structure": "a calculated one from the Alexandria database"}, "ground_state": {"method": "r²SCAN+U", "program": "dft", "energy_above_hull_meV_per_atom": 4, "magnetic_order": "ferromagnetic", "kind_of_order_is_decided_in_this_method": false}, "notes_on_the_results": {"notes": ["Part of U 6d lies far down, among the s bands, which pull its lower mark down to −14.1 eV, and can pull its centre too, which comes out at −4.04 eV, so neither is given as a value.", "The highest energy at which Cs 5p holds most of the states is −7.44 eV, and the next band begins 3.90 eV above that.", "The remaining notes are on the crystal's structure and ground state.", "The magnetic order is undecided, since the lowest states are too close to rank with confidence. The spins lie 8.0 Å or more apart and hardly couple, so they would be paramagnetic at all but the lowest temperatures.", "The gap depends on the order: in r²SCAN+U and on the same k-points, another state, with opposed spins and no net moment, has a gap that is 0.06 eV wider.", "An order of the f orbitals strains the crystal by up to 0.4% and shifts atoms by up to 0.04 Å, which is averaged out in the structure that is given.", "The electrons with a U may settle in several states, and this is the lowest that a search found in this cell."]}, "run_times": {"this_property": ["r²SCAN+U single point with density of states (9 atoms, 100 k-points, 900-point k-mesh for the density of states, spin-polarised): 4.2 min on 16 vCPUs (Intel Xeon)."]}}